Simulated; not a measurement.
{"property": "XPS core-level shifts at a defect", "host": "hexagonal La₂O₃", "formula": "La2O3", "space_group": "P-3m1", "defect": "Al on a site of La next to a vacancy of O", "symbol": "Al_La–v_O(0)", "charge": 0, "series": ["Core-level shifts of Al in hexagonal La₂O₃", "Core-level shifts of the host's atoms around a guest on a site of La next to a vacancy of O in hexagonal La₂O₃"], "method": "Every value is calculated by DFT, and not measured, in the plane-wave PAW program VASP 6.6.1. The cell has 120 sites, on a lattice from r²SCAN in our DFT code, with one mean-value k-point, a cutoff of 410 eV and the PAW files Al_GW, La and O. The start is the lowest state of this charge in an earlier search of many sites, shapes and spins, in r²SCAN and HSE06. Its relaxation is in the meta-GGA r²SCAN, as a closed shell. That state's bonds, charges and core levels are used to choose at most three atoms, within 5.5 Å of the defect. On that structure, r²SCAN, the screened hybrid HSE06 and the GGA PBEsol give each one's binding energy as the difference of two total energies (ΔSCF), without and with a whole core hole. Its electron leaves the cell, the valence electrons relax, and the atoms and the other core electrons are held. The hole has no spin, and there is no spin–orbit coupling. Such an energy holds a constant of the PAW file, so only its shift is given, from a reference in the same supercell. Our own code aligns each cell with the perfect one by its far atoms' core levels, and takes out the potential of a charged defect's images, as Kumagai and Oba's point charges (Phys. Rev. B 89, 195205) in the crystal's calculated static permittivity. Bader charges are from critic2, with the smooth valence density summed in the whole density's basins, so they can differ from all-electron ones. The warm-ups start from neutral atoms' density, which in a charged cell draws a harmless warning from VASP's mixer (BRMIX).", "definitions": "A positive shift is to a higher binding energy. It's that between two peaks of one sample, with one Fermi level, in the limit of few defects. A defect that moves the Fermi level also moves all the peaks together, which isn't counted. A charged defect's own potential is counted, with no screening by free carriers or by a nearby defect of the other sign. The initial-state part is from the Kohn–Sham core level in the ground state, and the screening part is the rest, which is negative where the electrons screen the hole better than at the reference. The final state is the one that an SCF with a closed shell reached, and there are no satellites, widths or intensities. Few atoms lie beside a dilute defect, so a shift doesn't show that its peak could be seen. A small v is a vacancy.", "lab_check": "This method missed its lab check, whose mark was a mean miss of 25%. On 36 shifts of a host's atom with one or two known bonds changed, r²SCAN's mean miss was 0.63 eV, or 56% of the measured shifts' mean size (59% in HSE06 and 52% in PBEsol). Of the 34 that were measured at 0.3 eV or more, it gave 33 the right sign and 1 almost no shift, but it gave the smaller shift of Si–H in silicon the wrong sign. All are lines of O, C, Si, Ge or As, so no metal's line was checked, and none was measured at a lone defect in a bulk crystal. They are of the same bond at a surface, at an interface or in a film, where its strain, screening and charge differ. Our shift was too large in 13 of the 14 where our defect was charged (mostly O–H), and too small in 15 of the 22 where it was neutral. On 6 shifts between two forms of a guest, mostly in heavily doped or implanted samples, r²SCAN's mean miss was 2.55 eV (89%), with every sign right. Most of that miss is from two shifts in SiO₂ between forms of opposite charge, which it made about 2.5 times too large.", "known_error": "In our tests in r²SCAN, a cell about twice as large moved 35 shifts at 16 charged defects by a mean 0.02 eV (1.5% of their mean size) and at most 0.08, and 12 shifts at 6 neutral ones by a mean 0.04 eV (6%) and at most 0.15, at a deep defect in silicon. A cutoff of 600 eV with harder PAW files for the light elements moved 20 shifts by a mean 0.01 eV (0.7%). Like atoms' core levels in the perfect cells differ by up to 0.04 eV, and mostly by under 0.01, so a shift of under 0.1 eV means little. Searching 61 defects again, with three times the random moves, found a lower state at 7 of their 183 stable charges (4%).", "notes": ["In our tests on a few gas molecules, the frozen core of this PAW file for Al put two Al 2p shifts a mean 0.15 eV (12%) off all-electron ΔSCF's in PySCF."], "lines": [{"line": "Al 2p", "atom": "Al1", "which": "the defect's own Al", "neighbours_in_r²SCAN": "3 O at 1.84 to 1.86 Å", "Bader_charge_in_r²SCAN_e": 1.28, "against": "the line of Al_La(0) in the same crystal", "shift_eV": {"r²SCAN": -0.91, "HSE06": -0.85, "PBEsol": -0.72}, "agreement_between_methods": "The three methods agree on the sign. They span 0.19 eV, or 23% of their mean size.", "parts_in_r²SCAN_eV": {"initial_state": -0.08, "screening": -0.83}, "alignment_and_images_included_in_r²SCAN_eV": -0.01, "reference_sites_in_r²SCAN": [{"neighbours": "4 O at 1.79 to 1.82 Å", "Bader_charge_e": 2.45}]}, {"line": "O 1s", "atom": "O3", "which": "the O whose bonds the defect changes most, or one of several such, which is on or near a site of its own, 1.8 Å from the nearest part of the defect", "neighbours_in_r²SCAN": "1 Al at 1.84 Å and 3 La at 2.49 to 2.57 Å", "Bader_charge_in_r²SCAN_e": -1.53, "against": "the line of O on the same kind of site in the perfect crystal", "shift_eV": {"r²SCAN": 0.15, "HSE06": 0.15, "PBEsol": 0.12}, "shift_from_the_mean_line_of_all_its_sites_eV": {"r²SCAN": 0.28, "HSE06": 0.28, "PBEsol": 0.25}, "agreement_between_methods": "The three methods agree on the sign. They span 0.03 eV, or 21% of their mean size.", "parts_in_r²SCAN_eV": {"initial_state": 0.06, "screening": 0.09}, "alignment_and_images_included_in_r²SCAN_eV": -0.15, "reference_sites_in_r²SCAN": [{"share": 0.33, "neighbours": "6 La at 2.73 Å", "Bader_charge_e": -1.44, "shift_from_the_mean_eV": -0.26}, {"is_this_atom's": true, "share": 0.67, "neighbours": "4 La at 2.37 to 2.45 Å", "Bader_charge_e": -1.36, "shift_from_the_mean_eV": 0.13}]}, {"line": "O 1s", "atom": "O14", "which": "of the O at and around the defect, the one with the largest initial-state shift, which is on or near a site of its own, 3.4 Å from the nearest part of the defect", "neighbours_in_r²SCAN": "5 La at 2.38 to 2.87 Å", "Bader_charge_in_r²SCAN_e": -1.41, "against": "the line of O on the same kind of site in the perfect crystal", "shift_eV": {"r²SCAN": -0.3, "HSE06": -0.32, "PBEsol": -0.27}, "shift_from_the_mean_line_of_all_its_sites_eV": {"r²SCAN": -0.56, "HSE06": -0.59, "PBEsol": -0.53}, "agreement_between_methods": "The three methods agree on the sign. They span 0.05 eV, or 17% of their mean size.", "parts_in_r²SCAN_eV": {"initial_state": -0.32, "screening": 0.02}, "alignment_and_images_included_in_r²SCAN_eV": -0.15, "reference_sites_in_r²SCAN": [{"is_this_atom's": true, "share": 0.33, "neighbours": "6 La at 2.73 Å", "Bader_charge_e": -1.44, "shift_from_the_mean_eV": -0.26}, {"share": 0.67, "neighbours": "4 La at 2.37 to 2.45 Å", "Bader_charge_e": -1.36, "shift_from_the_mean_eV": 0.13}]}], "structure_in_r²SCAN": {"shape": "One Al lies 0.81 Å from a 7-fold site of La, with 3 O at 1.84 to 1.86 Å. A 4-fold site of O is empty, 2.25 Å from the Al. The empty site of O is of kind 2 of 2, which has 4 La at 2.37 to 2.45 Å in the perfect crystal.", "largest_force_eV_per_Å": 0.02, "triplet_above_the_closed_shell_at_this_structure_and_k_point_eV": 1.63, "nearest_and_most_shifted_atoms": {"columns": "atom, x, y and z (Å from the defect's middle), Bader charge (e), and initial-state shift (eV; Al 2p, La 3d and O 1s) from its own site in the perfect crystal, or for one of the defect's own atoms from its reference", "rows": ["Al1 -0.973 -0.556 -0.073 +1.28 -0.08", "O2 -1.047 -2.395 0.050 -1.53 +0.06", "O3 -2.604 0.297 0.055 -1.53 +0.06", "O4 -0.964 -0.548 -1.934 -1.51 +0.21", "La5 2.925 -0.648 0.784 +2.02 +0.14", "La6 0.900 2.870 0.773 +2.02 +0.15", "La7 1.006 0.579 -2.545 +2.00 -0.03", "O8 2.850 -0.525 -1.619 -1.38 +0.10", "O9 0.969 2.747 -1.645 -1.38 +0.10", "O10 2.756 1.592 2.110 -1.44 +0.12", "La11 -2.988 0.548 -2.475 +2.08 -0.01", "La12 -1.009 -2.844 -2.492 +2.08 +0.03", "O13 1.307 -1.919 2.322 -1.41 -0.32", "O14 -1.025 2.108 2.313 -1.41 -0.32", "O15 -3.261 -1.884 2.344 -1.41 -0.31", "La16 0.962 0.549 3.678 +2.09 +0.10", "La17 2.965 -2.868 3.761 +2.08 -0.37", "La18 -1.006 3.997 3.759 +2.08 -0.34"]}, "references": {"Al_La(0)": "One Al lies 0.88 Å from a 7-fold site of La, with 4 O at 1.79 to 1.82 Å."}, "primitive_cell_Å": ["3.9352 0.0000 0.0000", "-1.9676 3.4080 0.0000", "0.0000 0.0000 6.1270"], "supercell_matrix": [[2, 4, 0], [2, -2, 0], [-1, -2, -2]], "nearest_image_Å": 13.6}, "run_times": ["r²SCAN relaxation in VASP, with core levels and a triplet's single point, 2 runs (119 to 120 atoms): 1,989 to 2,129 s each on 16 vCPUs (AMD EPYC).", "r²SCAN relaxation of the perfect cell in VASP, with core levels (120 atoms): 1,021 s on 16 vCPUs (AMD EPYC).", "r²SCAN single point in VASP, and its Bader charges in critic2, 3 runs (119 to 120 atoms): 481 to 1,910 s each on 16 vCPUs (AMD EPYC, Intel Xeon).", "r²SCAN single points without a core hole and with each, in VASP, from a semilocal warm-up, 3 runs (119 to 120 atoms): 1,868 to 2,306 s each on 16 vCPUs (AMD EPYC).", "HSE06 single point without a core hole, in VASP, from a semilocal warm-up, 3 runs (119 to 120 atoms): 1,657 to 2,158 s each on 16 vCPUs (AMD EPYC, Intel Xeon).", "HSE06 single point with a core hole, in VASP, from a semilocal warm-up, 6 runs (119 to 120 atoms): 1,027 to 2,229 s each on 16 vCPUs (AMD EPYC, Intel Xeon).", "PBEsol single points without a core hole and with each, in VASP, from a semilocal warm-up, 3 runs (119 to 120 atoms): 328 to 1,007 s each on 16 vCPUs (AMD EPYC, Intel Xeon).", "PBEsol single point without a core hole, in VASP, from a semilocal warm-up (120 atoms): 292 s on 16 vCPUs (AMD EPYC)."]}